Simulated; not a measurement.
{"formula": "C6H4Ag2N8", "space_group": "Pna2_1", "property": "point defect", "of": {"defect": "Si on N's site", "site": ["N", "4a", 0.1491, 0.2803, 0.4725]}, "method": {"name": "r²SCAN+rVV10 supercell at one k-point, searched from several starting structures in PBEsol, corrected for its size, and set against HSE06's band edges", "program": "VASP 6.6.1, with our DFT code for the band edges and the permittivity, and pydefect 0.10.1 for the correction", "known_error": "Twenty-four acceptors' levels were 0.26 eV from measured ones on average, and mostly too deep; formation energies were 0.5 eV off for Schottky and Frenkel pairs, nearly all in halides, and a like calculation of neutral oxygen vacancies was 0.8 eV off."}, "notes": ["The remaining notes are on the crystal's structure and ground state.", "r²SCAN makes azides too stable beside N₂. So an azide can seem stable though the real one would release energy by giving off N₂.", "The gap in r²SCAN+rVV10 is typically 20 to 30% too narrow, by our tests."], "caution": "Some of these results are doubtful; see the notes after them.", "structure": {"cell": {"a": 12.65, "b": 3.493, "c": 19.871}, "sites": [["Ag", "4a", 0.1447, 0.1579, 0], ["Ag", "4a", 0.15, 0.7929, 0.3896], ["C", "4a", 0.1386, 0.6438, 0.6753], ["C", "4a", 0.1427, 0.3927, 0.7907], ["C", "4a", 0.1543, 0.9729, 0.1542], ["C", "4a", 0.1883, 0.7113, 0.6145], ["C", "4a", 0.1969, 0.9052, 0.2173], ["C", "4a", 0.1964, 0.4846, 0.7281], ["N", "4a", 0.0079, 0.6694, 0.0359], ["N", "4a", 0.0194, 0.2742, 0.8595], ["N", "4a", 0.0374, 0.3787, 0.7966], ["N", "4a", 0.0693, 0.305, 0.5036], ["N", "4a", 0.1101, 0.2265, 0.8917], ["N", "4a", 0.1491, 0.2803, 0.4725], ["N", "4a", 0.1889, 0.2986, 0.8491], ["N", "4a", 0.2103, 0.1219, 0.1032], ["H", "4a", 0.0558, 0.7122, 0.6817], ["H", "4a", 0.0734, 0.8957, 0.1426], ["H", "4a", 0.1461, 0.8384, 0.573], ["H", "4a", 0.1472, 0.7795, 0.2559]], "relaxed_in": "r²SCAN+rVV10", "starting_structure": "a measured one from the Crystallography Open Database"}, "values": {"host_band_gap_eV": 2.84, "stable_charges": [1, 0, -1], "transition_levels": [{"charges": "+1/0", "above_valence_band_eV": 0.94, "below_conduction_band_eV": 1.9}, {"charges": "0/-1", "above_valence_band_eV": 2.11, "below_conduction_band_eV": 0.73}], "formation_energy_with_fermi_level_at_valence_band_top_eV": {"+1": 2.64, "0": 3.58, "-1": 5.69}, "formation_energy_with_fermi_level_in_mid_gap_eV": 3.58, "growth_for_these_energies": {"chemical_potentials_from_elements_at_0_K_eV": {"Si": -3.13, "N": 0.0}, "in_equilibrium_with": ["the phases into which the crystal would decompose, in its place", "elemental C", "solid C₃H₆N₆", "solid Si₃N₄ from the Materials Project"]}, "unpaired_electrons": {"+1": 0, "0": 1, "-1": 0}, "capture_of_a_carrier": {"charge_before": -1, "captures": "hole", "zero_phonon_line_eV": 2.11, "relaxation_energy_eV": 0.42, "mean_phonon_energy_meV": 57, "huang_rhys_factor": null, "classical_barrier_to_nonradiative_capture_eV": 1.71, "emission_peak_if_radiative_eV": 1.69, "emission_width_at_300_K_eV": 0.41}}, "ground_state": {"method": "r²SCAN+rVV10", "program": "our DFT code", "energy_above_hull_meV_per_atom": 359, "magnetic_order": "none"}, "notes_on_the_results": {"notes": ["Charges from +1 to −1 were calculated, in a supercell of 240 atoms whose images lie 10.5 Å apart. There, at one mean-value k-point, away from Γ, VASP relaxed ten defect structures with PBEsol, and then, with r²SCAN+rVV10, the best at each charge that the defect held. A relaxation stops, often at its first step in the second functional, once it is predicted to gain under 4 meV more in the first or 8 meV in the second, and that gain is counted. One that runs out of steps may have up to 50 meV left. The size correction (after Kumagai and Oba) uses a static permittivity taken as 4.9 to 6.0 by axis. In our DFT code's perturbation theory with r²SCAN a polar vibration is too near zero in frequency to fix the permittivity, and that vibration is taken as real and very soft. Of three sites it is on the one that is lowest at a charge of −1, by 0.76 and 1.01 eV in PBEsol. Its other charges were started only there, and on another site its levels may differ. Of the eight sites that N has, only three were calculated.", "Aligned by the mean electrostatic potential, HSE06's valence-band top lies 0.52 eV below r²SCAN+rVV10's, and its conduction-band bottom 0.43 eV above r²SCAN+rVV10's, whose gap is 1.89 eV with the supercell's settings. Unless it is said below, a deep level stays put while those edges move, so its depth changes by that edge's shift.", "At a charge of −1, it has 1 N at 1.70 Å, where N had 1 N at 1.19 Å, and lies 0.6 Å off the site. At a charge of 0, with one unpaired electron and 40% of the atoms' spin on one N, it has 1 N at 1.72 Å, where N had 1 N at 1.19 Å, and lies 0.8 Å off the site. At a charge of +1, it has 1 N at 1.79 Å, where N had 1 N at 1.19 Å, and lies 0.9 Å off the site.", "By these energies the crystal can't form from H₂ and N₂ at 1000 K and 1 bar (−0.71 eV for H and −1.03 eV for N), so, of the growths that its competing phases allow, the one that needs the least of those gases is taken, whether or not it is the best. These energies put the crystal 350 meV per atom above its competing phases of other formulas, so it is taken as level with them, which narrows the chemical potentials' range or fixes them.", "At a charge of −1 the defect can capture a hole from the valence-band top, which frees 2.11 eV. The atoms then move, by 9.2 amu^½ Å in mass-weighted distance, and give 0.42 eV to phonons, so the emission peaks at 1.69 eV. Of that relaxation, 0.15 eV is the correction for the cell's size, mostly for the ions' polarisation beyond it. The motion and its forces are only those within the cell. By the forces that set off that motion, the phonons' mean energy is 57 meV, and so the Huang–Rhys factor is 7.3. That makes the band 0.37 eV wide at half its height in the cold, and 0.41 eV at 300 K. The two states' parabolas cross 1.7 eV up, which is the classical barrier to capture without light. Any error in HSE06's gap passes into these energies. Stiff modes rule the phonons' mean energy, and far softer ones the atoms' motion, so that Huang–Rhys factor can't be trusted. The hole is taken from its band's edge, though by this method it first traps itself in this crystal, by 0.60 eV, which would lower the zero-phonon line by as much. In our tests in GaN, this method's emission peaks were 0.15 to 0.9 eV too low.", "Not every starting structure settled in the search for a distortion that traps a hole at a charge of −1, so a lower state at a charge of 0 may have been missed.", "These further numbers aren't settled. At a charge of 0 the search for a trapped hole found one that is bound by 2.01 eV, but its level reached the gap's other edge, where this method can't follow it. The distortion that traps the hole costs 0.25 eV, so that its light would peak at 0.59 eV.", "No growth is in equilibrium with so unstable a crystal. Its own atoms' chemical potentials are on average 0.35 eV higher than those that are used, and one element's may be many times that, which would shift the formation energies, but not the levels. The supercell's shape and volume were held, and the strain around this Si reaches its images, so the formation energies may be too high or too low.", "Only the nearest neighbours are listed, so longer bonds may be left out. HSE06 often makes so wide a gap too narrow, by a few tenths of an eV or, in the widest, by over 2 eV, so levels may lie further from one edge or both than is given, and one just inside the true gap may be missed. The edges' error also passes into the formation energies of charged states, and of those with a shallow or localised carrier.", "The remaining notes are on the crystal's structure and ground state.", "Its volume ends 5% smaller than in the measured structure from which it began."]}, "run_times": {"this_property": ["Our DFT code, r²SCAN single point, 2 runs (80 atoms): 19 s (12 k-points) and 85 s (54 k-points) on 16 vCPUs (Intel Xeon).", "Our DFT code, r²SCAN single point with band energies, 3 runs (80 atoms): from 30 s (12 k-points, bands at 8 k-points) to 48 s (24 k-points, bands at 4 k-points) on 16 vCPUs (Intel Xeon), summing to 2.0 min.", "Our DFT code, HSE06 single point with band energies (80 atoms, 10 k-points, bands at 2 k-points): 6.5 min on 32 vCPUs (Intel Xeon).", "Our DFT code, r²SCAN DFPT Γ-point phonons, permittivity and Born charges with their ground state (80 atoms, 20 k-points, further k-points of its own for the field's response): 26 min on 16 vCPUs (Intel Xeon).", "pydefect, finite-size charge corrections, 27 runs: 3 to 14 s each on 4 vCPUs, summing to 2.8 min.", "Its runs, timed or not, include those on the perfect crystal, and any on an element, but not those behind its hull of competing phases."]}}